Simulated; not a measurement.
{"material": "amorphous SiO₂/largely crystalline HfO₂ with an oxide layer of 75% Ac and 25% Ce", "family": "dipole layers between amorphous silica and largely crystalline hafnia", "design": {"dopant": "Ac", "codopant": "Ce", "share": 25}, "added_cations_1e14_per_cm2": {"Ac": 5.44, "Ce": 1.81}, "method": "Learned potentials made this structure. NEP89 quenched the two films, and PET-MAD relaxed them, and then, with every mass set to 25 u, melted the middle of the stack at 5000 K, held it at 3200 K for 4.5 ps, cooled it to 1400 K in 9 ps and then to 100 K, and relaxed it. r²SCAN at 500 eV (PAW, Γ point, dipole correction) then relaxed it for up to 12 steps, towards 0.12 eV/Å. Atoms tagged 0 stayed where the potentials put them, and those tagged 2 moved as one body. The undoped stacks' and crystalline oxides' values were calculated beforehand in the DFT code, with the same PAW files. A threshold shift is the vacuum step of a blank, which is the same stack with a layer of HfO₂, less this stack's.", "check_against_measurements": "This method missed its check: for six elements, differences between mean shifts were 0.32 V off, where 0.25 was allowed and predicting no change gives 0.44. That supports a large change's direction, and not its size. The other quantities are unchecked. No measured shift was compared for Ac. No measured shift was compared for Ce.", "limits": "There is no silicon channel, gate metal or fixed charge, and the layer was put at the interface by hand. The potentials have no explicit long-range electrostatics. PET-MAD's energies favour large dipoles more than r²SCAN's do, so it probably exaggerates differences between layers. The slab's free faces can set its gap. The melt's height is fixed by an assumed volume for each oxide, which the added thickness mostly repeats.", "note": "This is one small glass. Its step scatters from glass to glass by 0.6 to 1.2 V, depending on the layer, so only the mean of many is a prediction. A state's shares are as the DFT code divides it among the atoms, and another division would give other shares.", "zero_of_the_shifts": "The blank only adds HfO₂ to HfO₂, which should shift nothing, yet its vacuum step lies 0.26 ± 0.05 V from that of the stack with no layer, for an unknown cause. So the zero of these shifts is unsure by about that much, and those from the blank were mostly more negative than the measured ones.", "threshold_shift_of_all_cells_V": {"mean": -0.518, "standard_error": 0.067, "cells": 126, "mean_from_the_stack_with_no_layer": -0.249}, "r2SCAN": {"vacuum_step_hafnia_less_silica_eV": -1.437, "slab_gap_eV": 1.43, "highest_filled_state_shares": {"O": 0.93, "Si": 0.02, "Hf": 0.0, "Ac": 0.03, "Ce": 0.01}, "lowest_empty_state_shares": {"O": 0.05, "Si": 0.0, "Hf": 0.0, "Ac": 0.0, "Ce": 0.95}, "threshold_shift_V": -0.265, "largest_force_left_eV_per_angstrom": 0.067, "dopants": {"Ac": {"effective_coordination_number": 5.18, "oxygen_bond_angstrom": 2.524, "share_of_its_oxygens_on_Si": 0.63, "share_of_its_oxygens_on_Hf": 0.33}, "Ce": {"effective_coordination_number": 5.36, "oxygen_bond_angstrom": 2.274, "share_of_its_oxygens_on_Si": 0.25, "share_of_its_oxygens_on_Hf": 0.67}}, "Si_O_Si_bridges": 40, "oxygens_on_one_Si": 16, "O_O_bonds": 0}, "structure_from_the_learned_potentials": {"cell_angstrom": [10.5, 10.5, 30.0], "elements": "O O O O O Si Si Si Si O Si Si O O O O O O O O Si Si O O Si Si O O O O Si O O Si Si O O Si O O Si Si Si Si O Si O O O O O O Si Si O O O Si O O O O O Si O O O O O Si O O Hf O Hf Hf Hf Hf O O O O O O O O O O O Hf O O O O O O O O O O O O O O Hf Hf Hf O O O O O Hf Hf Hf O O O O O Hf Hf Hf Hf Hf Hf O Hf O Hf Hf O O O O O Hf Hf O O Hf O O O Ac Ac Ac O O Ce Ce O O O Ac O O Ac O Ac O O O O O", "tags": "011010011110010011100101011000111100001111111011100001110000000000111001221111211121211221222121121212211212212121211212122122221122111121222112111111111111111111111", "positions_angstrom": [[1.5, 6.109, 8.698], [0.383, 1.838, 11.747], [9.991, 10.027, 12.443], [9.453, 1.032, 5.371], [3.688, 8.296, 15.222], [4.208, 8.184, 6.376], [9.647, 2.476, 6.166], [5.712, 2.384, 14.271], [4.478, 6.98, 14.691], [3.614, 9.5, 10.617], [7.186, 4.091, 9.649], [3.072, 6.487, 8.565], [7.533, 4.379, 8.068], [8.542, 4.296, 10.503], [8.498, 3.562, 5.753], [2.8, 2.696, 7.69], [2.132, 1.612, 9.906], [0.623, 3.936, 10.236], [7.592, 7.449, 12.514], [9.347, 2.106, 7.729], [7.524, 4.675, 6.481], [9.98, 4.917, 10.868], [7.769, 8.031, 7.81], [5.981, 2.288, 12.628], [6.704, 9.218, 7.84], [0.35, 7.153, 9.009], [4.144, 1.992, 14.375], [3.265, 4.152, 5.606], [8.193, 6.123, 6.097], [9.105, 8.671, 5.57], [1.509, 2.746, 10.937], [0.811, 2.614, 16.067], [9.373, 0.481, 9.863], [6.77, 1.62, 11.378], [9.963, 10.041, 5.883], [0.976, 9.902, 5.363], [5.645, 8.907, 6.655], [2.952, 1.328, 8.555], [5.797, 0.334, 11.086], [2.73, 3.377, 11.744], [7.024, 8.144, 13.833], [2.513, 8.247, 10.717], [9.682, 0.751, 11.461], [7.373, 1.099, 16.687], [10.198, 5.286, 12.393], [2.338, 2.895, 6.134], [8.24, 1.352, 11.97], [3.368, 6.906, 10.153], [5.971, 4.944, 10.212], [3.351, 7.867, 7.73], [0.69, 3.065, 6.002], [9.98, 10.101, 7.505], [4.397, 5.188, 6.244], [4.931, 10.161, 9.901], [5.851, 9.061, 9.206], [8.448, 8.343, 14.718], [5.934, 4.643, 6.041], [2.359, 10.478, 5.978], [3.961, 5.355, 7.813], [3.424, 9.337, 5.556], [2.252, 0.192, 7.611], [2.692, 1.472, 5.384], [4.458, 0.77, 8.819], [8.807, 7.499, 6.703], [10.143, 7.243, 7.566], [4.354, 6.725, 5.629], [1.168, 8.394, 9.732], [9.932, 6.466, 10.157], [6.799, 2.502, 10.016], [9.003, 0.622, 8.286], [7.481, 0.161, 7.857], [4.233, 5.664, 15.572], [3.917, 5.035, 24.208], [5.067, 3.284, 24.633], [8.0, 8.794, 20.506], [5.756, 3.304, 18.986], [0.465, 6.878, 18.917], [2.72, 1.43, 20.473], [10.317, 3.294, 24.637], [8.19, 5.516, 16.23], [5.992, 9.357, 13.673], [3.987, 6.898, 20.811], [2.625, 3.292, 24.583], [4.409, 1.889, 19.441], [5.388, 5.036, 22.819], [6.984, 6.783, 20.812], [1.448, 10.29, 20.95], [5.387, 8.537, 22.816], [10.314, 10.293, 24.632], [5.285, 10.336, 19.051], [7.872, 10.291, 24.582], [7.914, 8.541, 22.625], [5.388, 1.539, 22.814], [8.553, 2.168, 16.366], [2.622, 10.289, 24.579], [6.678, 1.32, 18.216], [4.168, 8.473, 18.804], [2.666, 1.544, 22.624], [2.03, 3.308, 20.864], [2.665, 8.543, 22.62], [9.5, 5.724, 19.51], [5.064, 10.288, 24.629], [5.062, 6.786, 24.631], [7.978, 10.113, 16.648], [6.194, 5.108, 16.09], [1.253, 10.294, 23.106], [8.311, 1.609, 20.49], [7.916, 5.04, 22.627], [10.313, 6.79, 24.633], [4.013, 10.237, 20.64], [7.871, 6.794, 24.582], [1.839, 1.058, 18.706], [6.506, 3.288, 23.107], [0.16, 10.367, 19.103], [1.256, 3.294, 23.108], [7.633, 3.999, 18.768], [9.546, 1.521, 18.871], [7.917, 1.543, 22.626], [9.298, 10.346, 20.77], [7.874, 3.291, 24.584], [5.471, 6.959, 19.362], [3.915, 8.537, 24.205], [9.165, 8.54, 24.21], [8.213, 4.746, 20.584], [6.502, 6.787, 23.108], [9.168, 5.04, 24.211], [2.621, 6.792, 24.575], [3.92, 1.537, 24.208], [1.437, 6.812, 20.928], [2.778, 5.171, 20.446], [6.504, 10.289, 23.107], [0.137, 8.543, 22.82], [6.206, 6.451, 17.637], [6.692, 3.164, 20.941], [4.643, 4.894, 19.524], [6.753, 10.459, 20.83], [9.169, 1.543, 24.211], [2.858, 8.562, 20.54], [0.138, 1.546, 22.82], [2.666, 5.038, 22.622], [1.251, 6.792, 23.104], [9.366, 3.232, 20.961], [5.325, 3.567, 17.062], [0.137, 5.042, 22.818], [3.084, 2.306, 16.54], [4.608, 4.784, 12.05], [9.94, 7.599, 12.758], [1.589, 8.613, 18.951], [6.669, 8.722, 18.978], [2.586, 9.3, 16.93], [8.342, 7.684, 16.869], [10.385, 6.93, 17.015], [4.274, 6.838, 13.116], [6.074, 3.951, 14.395], [9.8, 3.862, 17.474], [2.046, 8.313, 12.23], [6.412, 1.381, 15.352], [10.206, 0.677, 15.218], [6.178, 7.084, 14.889], [3.773, 10.017, 13.398], [9.425, 8.439, 19.098], [4.209, 0.156, 17.333], [2.205, 0.143, 15.249], [0.37, 9.932, 17.086], [1.756, 5.316, 18.731]]}, "structure_after_r2SCAN": {"cell_angstrom": [10.5, 10.5, 30.0], "elements": "O O O O O Si Si Si Si O Si Si O O O O O O O O Si Si O O Si Si O O O O Si O O Si Si O O Si O O Si Si Si Si O Si O O O O O O Si Si O O O Si O O O O O Si O O O O O Si O O Hf O Hf Hf Hf Hf O O O O O O O O O O O Hf O O O O O O O O O O O O O O Hf Hf Hf O O O O O Hf Hf Hf O O O O O Hf Hf Hf Hf Hf Hf O Hf O Hf Hf O O O O O Hf Hf O O Hf O O O Ac Ac Ac O O Ce Ce O O O Ac O O Ac O Ac O O O O O", "tags": "011010011110010011100101011000111100001111111011100001110000000000111001221111211121211221222121121212211212212121211212122122221122111121222112111111111111111111111", "positions_angstrom": [[1.5, 6.109, 8.698], [0.311, 1.899, 11.711], [9.919, 10.127, 12.453], [9.453, 1.032, 5.371], [3.456, 8.661, 15.051], [4.208, 8.184, 6.376], [9.647, 2.476, 6.166], [5.549, 2.7, 14.128], [4.272, 7.378, 14.478], [3.591, 9.519, 10.576], [7.112, 4.134, 9.633], [3.072, 6.487, 8.565], [7.533, 4.379, 8.068], [8.42, 4.42, 10.539], [8.498, 3.562, 5.753], [2.8, 2.696, 7.69], [2.089, 1.63, 9.886], [0.467, 3.94, 10.144], [7.452, 7.74, 12.4], [9.347, 2.106, 7.729], [7.524, 4.675, 6.481], [9.898, 4.96, 10.852], [7.769, 8.031, 7.81], [5.922, 2.464, 12.532], [6.704, 9.218, 7.84], [0.353, 7.164, 8.997], [3.963, 2.408, 14.141], [3.265, 4.152, 5.606], [8.193, 6.123, 6.097], [9.105, 8.671, 5.57], [1.414, 2.806, 10.856], [0.569, 3.079, 15.784], [9.338, 0.483, 9.859], [6.712, 1.716, 11.34], [9.963, 10.041, 5.883], [0.976, 9.902, 5.363], [5.645, 8.907, 6.655], [2.952, 1.328, 8.555], [5.742, 0.422, 11.068], [2.603, 3.485, 11.651], [6.864, 8.491, 13.672], [2.459, 8.293, 10.691], [9.61, 0.811, 11.436], [7.159, 1.483, 16.549], [10.166, 5.308, 12.374], [2.338, 2.895, 6.134], [8.179, 1.432, 11.954], [3.33, 6.934, 10.158], [5.841, 4.938, 10.131], [3.351, 7.867, 7.73], [0.69, 3.065, 6.002], [9.98, 10.101, 7.505], [4.397, 5.188, 6.244], [4.933, 10.166, 9.899], [5.868, 9.069, 9.22], [8.262, 8.689, 14.594], [5.934, 4.643, 6.041], [2.359, 10.478, 5.978], [3.961, 5.355, 7.813], [3.424, 9.337, 5.556], [2.252, 0.192, 7.611], [2.692, 1.472, 5.384], [4.458, 0.77, 8.819], [8.807, 7.499, 6.703], [10.143, 7.243, 7.566], [4.354, 6.725, 5.629], [1.173, 8.432, 9.636], [9.92, 6.511, 10.148], [6.814, 2.523, 9.944], [9.003, 0.622, 8.286], [7.481, 0.161, 7.857], [4.007, 6.021, 15.299], [3.602, 5.51, 23.946], [4.752, 3.759, 24.371], [7.706, 9.266, 20.26], [5.463, 3.764, 18.769], [0.179, 7.34, 18.689], [2.424, 1.889, 20.196], [10.002, 3.768, 24.375], [7.929, 5.936, 15.977], [5.878, 9.737, 13.548], [3.694, 7.361, 20.588], [2.31, 3.766, 24.322], [4.116, 2.345, 19.176], [5.073, 5.51, 22.557], [6.679, 7.248, 20.578], [1.137, 10.757, 20.689], [5.072, 9.012, 22.554], [9.999, 10.767, 24.37], [4.997, 10.782, 18.825], [7.557, 10.766, 24.32], [7.599, 9.015, 22.363], [5.073, 2.013, 22.552], [8.311, 2.54, 16.143], [2.308, 10.763, 24.317], [6.485, 1.746, 18.092], [3.89, 8.924, 18.578], [2.352, 2.018, 22.362], [1.75, 3.773, 20.597], [2.35, 9.017, 22.358], [9.189, 6.213, 19.267], [4.75, 10.762, 24.367], [4.747, 7.26, 24.369], [7.716, 10.476, 16.538], [5.953, 5.502, 15.859], [0.938, 10.768, 22.844], [8.002, 2.086, 20.18], [7.601, 5.514, 22.365], [9.998, 7.264, 24.371], [3.71, 10.701, 20.402], [7.556, 7.268, 24.32], [1.583, 1.468, 18.434], [6.191, 3.762, 22.845], [-0.136, 10.828, 18.832], [0.941, 3.768, 22.846], [7.372, 4.394, 18.54], [9.304, 2.003, 18.628], [7.602, 2.018, 22.364], [8.982, 10.831, 20.494], [7.56, 3.766, 24.322], [5.18, 7.41, 19.133], [3.6, 9.011, 23.943], [8.85, 9.015, 23.948], [7.923, 5.206, 20.324], [6.187, 7.262, 22.846], [8.854, 5.514, 23.949], [2.306, 7.267, 24.313], [3.606, 2.012, 23.946], [1.135, 7.284, 20.679], [2.491, 5.635, 20.193], [6.189, 10.763, 22.845], [-0.178, 9.017, 22.558], [5.971, 6.822, 17.454], [6.372, 3.646, 20.704], [4.347, 5.354, 19.297], [6.442, 10.908, 20.602], [8.854, 2.017, 23.949], [2.566, 9.025, 20.288], [-0.176, 2.021, 22.558], [2.351, 5.512, 22.36], [0.936, 7.266, 22.842], [9.05, 3.691, 20.724], [5.071, 3.993, 16.851], [-0.178, 5.516, 22.556], [2.84, 2.786, 16.274], [4.424, 5.027, 11.976], [9.846, 7.67, 12.71], [1.317, 9.063, 18.691], [6.384, 9.16, 18.742], [2.308, 9.78, 16.684], [8.041, 8.126, 16.684], [10.082, 7.347, 16.799], [4.164, 7.249, 12.899], [5.94, 4.269, 14.208], [9.542, 4.344, 17.153], [1.858, 8.432, 12.146], [6.126, 1.716, 15.28], [9.982, 1.129, 14.882], [5.965, 7.487, 14.755], [3.638, 10.366, 13.192], [9.154, 8.895, 18.882], [3.964, 0.594, 17.108], [1.986, 0.545, 15.012], [0.111, 10.355, 16.825], [1.491, 5.806, 18.481]]}, "run_times": ["melt and quench of 2 cells with the learned potential PET-MAD, 64 runs (165 atoms): 2,107 to 7,137 s each on 4 vCPUs (AMD EPYC, Intel Xeon).", "r²SCAN relaxation, 128 runs (165 atoms): 450 to 18,720 s each on 16 vCPUs (AMD EPYC, Intel Xeon).", "HSE06 single point, 4 runs (165 atoms): 809 to 3,202 s each on 16 vCPUs (AMD EPYC, Intel Xeon)."]}